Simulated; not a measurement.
{"material": "amorphous Zr₀.₆Hf₀.₄O₂ on monolayer MoS₂", "family": "amorphous insulators on monolayer channels", "design": {"channel": "MoS2", "host": "Zr", "guest": "Hf", "share": 0.4, "nitrogen": 0}, "what": "one cell of amorphous Zr₀.₆Hf₀.₄O₂", "formula": "Hf13Zr20O66", "method": "Quenched from the melt with the learned potential PET-MAD, which also gave the vibrations, and relaxed with its cell in r²SCAN (our DFT code). The gap with vibrations is from one snapshot, so its difference from the gap at rest is noisy. A gap is at Γ. It passes over one filled level for every 20 anions, and up to as many empty ones that are spread over fewer than ten atoms. The optical permittivity is from r²SCAN in VASP.", "check_against_measurements": {"summary": "This method failed its check, against 20 barriers for holes by photoemission on MoS₂ and WS₂ of one or more layers. A change of insulator was 1.31 eV off (root mean square), where 0.5 was allowed and predicting no change gives 1.28. The values were 1.0 eV off, and the worst, one each of TiO₂ and ZnO, 2.5 eV. Three changes of channel on silica were 0.95 eV off, against 0.57. Six conduction edges by internal photoemission were from 0.4 eV too low to 1.4 eV too high. These figures are from before hydrogen was tethered to the anions in the melt. The channel's gap, which the barrier for electrons subtracts, is unchecked, as are the density, the permittivity and the bonds.", "properties": {}}, "caveats": ["By our own rule, a cell is partly crystallised if its cations' strongest Bragg peak is over half a perfect crystal's. Glassy ones have 0.15 to 0.4 of it, and some lie between.", "The hybrid's gaps of these glasses can miss those of real films by about 2 eV either way. Silica's is 9.9 eV against a measured 8.9 (Afanas'ev and Stesmans, 2000)."], "quench_ps": 13.8, "partly_crystallised": false, "density_g_cm3": 6.982, "optical_permittivity_zz": 4.487, "gap_ev": {"r2scan": 4.447, "hse06": 5.57, "dielectric_dependent_pbe0": 6.076, "dielectric_dependent_pbe0_with_vibrations": 5.86}, "cations": {"Hf": {"anions_around": 6.538, "median_bond_angstrom": 2.108}, "Zr": {"anions_around": 6.85, "median_bond_angstrom": 2.142}}, "largest_force_left_ev_angstrom": 0.045, "structure_from_learned_potential": {"lattice_angstrom": [[10.729, 0.0, 0.0], [0.0, 10.729, 0.0], [0.0, 0.0, 10.729]], "sites_fractional": [["Hf", 0.5844, 0.2908, 0.3408], ["Hf", 0.5825, 0.7481, 0.6736], ["Hf", 0.1244, 0.7995, 0.9439], ["Zr", 0.076, 0.1558, 0.9581], ["Zr", 0.632, 0.9998, 0.1794], ["O", 0.7487, 0.3053, 0.6695], ["O", 0.1967, 0.1771, 0.82], ["Hf", 0.6663, 0.4577, 0.77], ["O", 0.9647, 0.7196, 0.2496], ["O", 0.2356, 0.4833, 0.1624], ["O", 0.6965, 0.642, 0.019], ["O", 0.5304, 0.185, 0.488], ["O", 0.4501, 0.118, 0.7825], ["Hf", 0.076, 0.9265, 0.6579], ["O", 0.4286, 0.6392, 0.0543], ["O", 0.2328, 0.4598, 0.8024], ["O", 0.7287, 0.0884, 0.8105], ["O", 0.4898, 0.1274, 0.2504], ["Zr", 0.2476, 0.6502, 0.6778], ["O", 0.7512, 0.4032, 0.3277], ["O", 0.9153, 0.8395, 0.547], ["O", 0.7089, 0.8855, 0.0227], ["Hf", 0.0372, 0.4332, 0.8318], ["O", 0.1344, 0.5974, 0.3826], ["Zr", 0.0315, 0.4531, 0.4881], ["O", 0.8879, 0.0785, 0.0063], ["Zr", 0.73, 0.9297, 0.4551], ["Zr", 0.6075, 0.1579, 0.6675], ["O", 0.0916, 0.5846, 0.9675], ["O", 0.3211, 0.9204, 0.2912], ["O", 0.7547, 0.8003, 0.7562], ["O", 0.5745, 0.3665, 0.1635], ["O", 0.8304, 0.3104, 0.1116], ["O", 0.1371, 0.9749, 0.0333], ["O", 0.8913, 0.5945, 0.4795], ["Zr", 0.3448, 0.2922, 0.7847], ["Zr", 0.8147, 0.751, 0.136], ["O", 0.7707, 0.0793, 0.5648], ["O", 0.9311, 0.2675, 0.8466], ["O", 0.2085, 0.91, 0.7949], ["Zr", 0.2854, 0.5324, 0.9788], ["O", 0.4074, 0.6501, 0.3375], ["O", 0.066, 0.921, 0.3429], ["O", 0.8911, 0.5597, 0.1023], ["Zr", 0.766, 0.2127, 0.9565], ["Zr", 0.0605, 0.5746, 0.1726], ["Zr", 0.1864, 0.1985, 0.5307], ["O", 0.0602, 0.5708, 0.6554], ["Zr", 0.4216, 0.0344, 0.4206], ["O", 0.5444, 0.4565, 0.4368], ["O", 0.0988, 0.3395, 0.9981], ["Hf", 0.7256, 0.4749, 0.119], ["O", 0.5312, 0.334, 0.7379], ["O", 0.0002, 0.7899, 0.7812], ["O", 0.544, 0.9685, 0.5956], ["O", 0.6981, 0.583, 0.6276], ["O", 0.2434, 0.1405, 0.3568], ["Zr", 0.1652, 0.0094, 0.2234], ["Zr", 0.1885, 0.3053, 0.2305], ["O", 0.5535, 0.6163, 0.8113], ["O", 0.6027, 0.1393, 0.0393], ["O", 0.1906, 0.3659, 0.4238], ["O", 0.2873, 0.0238, 0.5701], ["O", 0.0425, 0.1675, 0.2139], ["O", 0.5217, 0.8625, 0.8252], ["Hf", 0.8849, 0.2561, 0.2829], ["Zr", 0.3668, 0.7578, 0.2008], ["Zr", 0.905, 0.1927, 0.6584], ["O", 0.3355, 0.5307, 0.5791], ["O", 0.9402, 0.8151, 0.0041], ["O", 0.0166, 0.4101, 0.2697], ["O", 0.0571, 0.3308, 0.6504], ["O", 0.4975, 0.8657, 0.1152], ["O", 0.3843, 0.3355, 0.284], ["O", 0.971, 0.0338, 0.7831], ["O", 0.1948, 0.7399, 0.1208], ["O", 0.3907, 0.3677, 0.9649], ["O", 0.7268, 0.1511, 0.2968], ["Zr", 0.8826, 0.6688, 0.675], ["Hf", 0.6999, 0.5702, 0.4255], ["Hf", 0.3546, 0.4898, 0.4039], ["Zr", 0.4491, 0.2433, 0.0962], ["O", 0.266, 0.1775, 0.1066], ["O", 0.1585, 0.7826, 0.5642], ["O", 0.6925, 0.3948, 0.9426], ["O", 0.7798, 0.8999, 0.2673], ["O", 0.9329, 0.287, 0.4655], ["O", 0.2733, 0.6938, 0.8649], ["Hf", 0.5574, 0.7484, 0.9681], ["Hf", 0.8411, 0.9273, 0.8785], ["O", 0.6684, 0.7577, 0.495], ["Hf", 0.0333, 0.7579, 0.4187], ["O", 0.8671, 0.5212, 0.7943], ["Zr", 0.3826, 0.9516, 0.7263], ["O", 0.3981, 0.7705, 0.6395], ["O", 0.6998, 0.6329, 0.2537], ["O", 0.3275, 0.278, 0.6051], ["O", 0.0388, 0.0838, 0.5639], ["O", 0.5681, 0.9376, 0.3544]]}, "structure_after_r2scan": {"lattice_angstrom": [[10.905, -0.11, -0.017], [-0.11, 10.629, -0.106], [-0.017, -0.106, 10.675]], "sites_fractional": [["Hf", 0.6016, 0.2805, 0.3426], ["Hf", 0.5812, 0.7491, 0.6746], ["Hf", 0.1205, 0.7989, 0.9448], ["Zr", 0.0773, 0.1541, 0.95], ["Zr", 0.6307, 0.9972, 0.1789], ["O", 0.7501, 0.3044, 0.6749], ["O", 0.1983, 0.1762, 0.8124], ["Hf", 0.6677, 0.458, 0.7727], ["O", 0.9597, 0.7257, 0.2488], ["O", 0.2283, 0.4961, 0.161], ["O", 0.6901, 0.6378, 0.0229], ["O", 0.534, 0.1855, 0.4908], ["O", 0.4505, 0.1215, 0.7855], ["Hf", 0.0773, 0.9316, 0.6613], ["O", 0.4231, 0.6384, 0.0518], ["O", 0.2307, 0.4558, 0.8018], ["O", 0.7277, 0.0837, 0.812], ["O", 0.4942, 0.1294, 0.2524], ["Zr", 0.2444, 0.6566, 0.6775], ["O", 0.7582, 0.4001, 0.3331], ["O", 0.9144, 0.8426, 0.5469], ["O", 0.7084, 0.8836, 0.0219], ["Hf", 0.0359, 0.4387, 0.8273], ["O", 0.1186, 0.6031, 0.3781], ["Zr", 0.0346, 0.4561, 0.485], ["O", 0.8887, 0.0805, 0.0062], ["Zr", 0.7289, 0.9286, 0.4537], ["Zr", 0.6096, 0.1559, 0.6705], ["O", 0.0876, 0.5854, 0.9665], ["O", 0.3256, 0.9176, 0.2903], ["O", 0.7522, 0.8006, 0.7568], ["O", 0.5779, 0.3631, 0.1729], ["O", 0.8286, 0.309, 0.1141], ["O", 0.1315, 0.9776, 0.0266], ["O", 0.8901, 0.5915, 0.4841], ["Zr", 0.3473, 0.2934, 0.7811], ["Zr", 0.8127, 0.7506, 0.1346], ["O", 0.7717, 0.0801, 0.565], ["O", 0.9337, 0.2723, 0.8468], ["O", 0.2094, 0.9069, 0.7943], ["Zr", 0.28, 0.5293, 0.9778], ["O", 0.4022, 0.639, 0.3394], ["O", 0.0745, 0.9271, 0.343], ["O", 0.8879, 0.5588, 0.1017], ["Zr", 0.7666, 0.211, 0.957], ["Zr", 0.0547, 0.5784, 0.1748], ["Zr", 0.1893, 0.1992, 0.5245], ["O", 0.0578, 0.5739, 0.6617], ["Zr", 0.4212, 0.035, 0.4209], ["O", 0.5493, 0.4487, 0.4383], ["O", 0.1065, 0.3371, 0.0036], ["Hf", 0.7253, 0.4727, 0.1217], ["O", 0.5322, 0.3358, 0.735], ["O", 0.9947, 0.7974, 0.7826], ["O", 0.5444, 0.9681, 0.6018], ["O", 0.6978, 0.5824, 0.6288], ["O", 0.2532, 0.1375, 0.3559], ["Zr", 0.1742, 0.0078, 0.2185], ["Zr", 0.1879, 0.3106, 0.215], ["O", 0.5537, 0.6157, 0.8106], ["O", 0.6061, 0.1386, 0.043], ["O", 0.1901, 0.3664, 0.4155], ["O", 0.2913, 0.0264, 0.572], ["O", 0.0484, 0.1645, 0.2163], ["O", 0.5175, 0.8619, 0.8293], ["Hf", 0.8936, 0.2526, 0.2794], ["Zr", 0.3639, 0.7491, 0.2037], ["Zr", 0.907, 0.1961, 0.6552], ["O", 0.3209, 0.5326, 0.5757], ["O", 0.9374, 0.8142, 0.005], ["O", 0.0147, 0.4094, 0.2661], ["O", 0.0574, 0.3344, 0.6482], ["O", 0.4985, 0.8595, 0.1211], ["O", 0.3739, 0.3386, 0.2639], ["O", 0.9709, 0.0393, 0.7839], ["O", 0.1916, 0.7512, 0.1242], ["O", 0.3896, 0.3668, 0.966], ["O", 0.7338, 0.1462, 0.2982], ["Zr", 0.8803, 0.6698, 0.6756], ["Hf", 0.7045, 0.5658, 0.4282], ["Hf", 0.3669, 0.4751, 0.4084], ["Zr", 0.4492, 0.2427, 0.0975], ["O", 0.2685, 0.1705, 0.1033], ["O", 0.1543, 0.7857, 0.5646], ["O", 0.6908, 0.3909, 0.9442], ["O", 0.7768, 0.899, 0.2669], ["O", 0.9331, 0.2872, 0.4644], ["O", 0.2679, 0.6934, 0.8677], ["Hf", 0.5561, 0.7464, 0.9694], ["Hf", 0.8428, 0.9271, 0.8797], ["O", 0.6657, 0.7564, 0.4962], ["Hf", 0.0302, 0.7666, 0.4171], ["O", 0.8661, 0.5238, 0.7954], ["Zr", 0.3832, 0.9518, 0.7279], ["O", 0.3981, 0.7699, 0.6402], ["O", 0.7027, 0.6296, 0.2574], ["O", 0.3295, 0.2852, 0.5983], ["O", 0.0426, 0.0864, 0.5646], ["O", 0.5691, 0.9405, 0.3572]]}, "run_times": ["r²SCAN and HSE06 on the channel in our DFT code, 2 runs (3 to 12 atoms): 8 to 30 s each on 16 vCPUs (AMD EPYC, Intel Xeon).", "melt, quench and vibrations of the glass with PET-MAD, 6 runs (99 atoms): 1,718 to 1,877 s each on 4 vCPUs (AMD EPYC).", "r²SCAN relaxation of the glass in our DFT code, 6 runs (99 atoms): 141 to 843 s each on 16 vCPUs (AMD EPYC, Intel Xeon).", "levels of the glass in our DFT code, once with HSE06 and twice with dielectric-dependent PBE0, 6 runs (99 atoms): 269 to 452 s each on 16 vCPUs (AMD EPYC).", "melt and quench of the film with PET-MAD, 16 runs (117 atoms): 1,356 to 2,166 s each on 4 vCPUs (AMD EPYC).", "relaxation of the sheet on the film with PET-MAD and D3, 16 runs (153 atoms): 486 to 615 s each on 4 vCPUs (AMD EPYC).", "r²SCAN+rVV10 relaxation of the stack in our DFT code, 16 runs (153 atoms): 66 to 171 s each on 16 vCPUs (AMD EPYC, Intel Xeon)."]}